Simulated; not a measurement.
{"formula": "Ni12AlB5", "space_group": "Immm", "property": "plasma frequency and Fermi velocity", "method": {"name": "r²SCAN", "program": "The DFT code and BoltzTraP2 26.3.1", "known_error": "In our tests on 28 metals, its plasma frequencies missed the measured ones by 13% in the median and were mostly too high, most of all in the magnets Fe and FeSn, at 1.7 and 2.6 times the measured."}, "notes": ["BoltzTraP2 interpolated the bands from 591 irreducible k-points. The sums over the Fermi surface are at 300 K, without spin–orbit coupling. The plasma frequency is Drude's, unscreened. All electrons are taken to have one mean free path λ, which isn't calculated. Correlations that make electrons heavier are left out."], "structure": {"cell": {"a": 6.622, "b": 6.647, "c": 7.477}, "sites": [["Ni", "8l", 0, 0.186, 0.2741], ["Ni", "8m", 0.3118, 0, 0.1759], ["Ni", "8n", 0.2148, 0.3161, 0], ["Al", "2a", 0, 0, 0], ["B", "2c", 0.5, 0.5, 0], ["B", "4h", 0, 0.3496, 0.5], ["B", "4j", 0.5, 0, 0.3811]], "relaxed_in": "r²SCAN", "starting_structure": "a calculated one from the Alexandria database"}, "values": {"plasma_frequency_eV": 2.49, "rms_fermi_velocity_1e5_m_per_s": 2.28, "resistivity_times_mean_free_path_1e-16_ohm_m2": 19.6, "lowest_plasma_frequency_eV": 2.27, "highest_plasma_frequency_eV": 2.69, "resistivity_times_mean_free_path_along_best_axis_1e-16_ohm_m2": 17.9, "resistivity_times_mean_free_path_along_worst_axis_1e-16_ohm_m2": 21.8}, "ground_state": {"method": "r²SCAN", "program": "dft", "energy_above_hull_meV_per_atom": 52, "magnetic_order": "none"}, "notes_on_the_results": {"notes": ["The plasma frequency is 2.69 eV along b, 2.51 along a and 2.27 along c, with a root mean square of 2.49. On their own k-mesh, these sums have 0.42 states per eV and atom at the Fermi level.", "The resistivity times λ is 17.9 × 10⁻¹⁶ Ω m² along b, 19.5 along a and 21.8 along c, with a harmonic mean of 19.6."]}, "run_times": {"this_property": ["r²SCAN single point with band energies, 5 runs (18 atoms, 288 k-points): from 14 s (bands at 89 k-points) to 37 s (bands at 591 k-points) on 16 vCPUs (AMD EPYC), summing to 2.2 min.", "BoltzTraP2, band interpolation and Boltzmann transport, 3 runs (18 atoms, 10 bands): from 4 s (89 irreducible k-points) to 6 s (591 irreducible k-points) on 4 vCPUs (Intel Xeon), summing to 15 s.", "Together these used 36 vCPU-minutes."]}}